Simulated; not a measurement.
{"formula": "YNi2B2C", "space_group": "I4/mmm", "property": "sound speeds, the Debye temperature, and rough estimates of the thermal conductivity", "method": {"name": "Christoffel's equation for sound, starting from the crystal as relaxed in BEEF-vdW", "program": "VASP 6.6.1", "run_in": "BEEF-vdW", "by_quantity": ["Debye temperature, longitudinal speed of sound, transverse speed of sound: BEEF-vdW, from the elastic constants"], "in_general": "The elastic constants, from strained cells in the ground state's own method, give the speeds and the Debye temperature. Cahill's model gives the conductivity of a glass, and Slack's formula a rough one for the crystal, with no scattering calculated and the anharmonicity guessed from Poisson's ratio. In our test on 51 measured crystals, with r²SCAN's elastic constants, Slack's was typically off by a factor of 2.6, either way. The ground state's own program gives the stresses. Our own scripts fit the elastic constants to them, and apply the published formulas."}, "structure": {"cell": {"a": 3.556, "c": 10.427}, "sites": [["Y", "2a", 0, 0, 0], ["Ni", "4d", 0, 0.5, 0.25], ["B", "4e", 0, 0, 0.3571], ["C", "2b", 0, 0, 0.5]], "relaxed_in": "BEEF-vdW", "starting_structure": "a calculated one from the Materials Project"}, "values": {"longitudinal_sound_speed_of_a_polycrystal_in_km/s": 6.73, "shear_sound_speed_of_a_polycrystal_in_km/s": 3.44, "Debye_mean_of_the_sound_speeds_in_km/s": 3.82, "highest_sound_speed_in_any_direction_in_km/s": 7.33, "lowest_sound_speed_in_any_direction_in_km/s": 3.13, "acoustic_impedance_of_a_polycrystal_in_MRayl": 40.7, "Debye_temperature_from_the_elastic_constants_in_K": 512, "least_lattice_thermal_conductivity_at_300_K_by_Cahill's_model_in_W/(m_K)": 1.24, "lattice_thermal_conductivity_at_300_K_by_Slack's_formula_in_W/(m_K)": null}, "notes_on_the_results": {"notes": ["Sound, from the elastic constants by VASP's BEEF-vdW: in a polycrystal 6.73 km/s lengthwise and 3.44 in shear, from a bulk modulus of 178 GPa, a shear modulus of 71.7 GPa and a density of 6.04 g/cm³. Its acoustic impedance is 40.7 MRayl.", "The three waves' speeds in km/s are 6.67, 4.53 and 3.13 along a; 6.51, 3.13 and 3.13 along c. Over all directions they range from 3.13 to 7.33.", "Debye temperature: 512 K, from a mean speed of 3.82 km/s, which is over the single crystal's directions and weights the slowest waves most.", "Cahill's model gives 1.24 W/(m K) at 300 K for the conductivity that its lattice would have as a glass, which is roughly the least that it could have.", "In BEEF-vdW it is a metal, whose electrons carry and scatter heat, so Slack's estimate is left out."]}, "run_times": {"this_calculation": ["The learned potential PET-OMat, finite-difference Hessian to precondition DFT's relaxation, 4 runs (6 atoms): 8 to 9 s each on 4 vCPUs (AMD EPYC), summing to 35 s.", "VASP, BEEF-vdW relaxation in a fixed cell for the elastic constants, 4 runs (6 atoms, 19×19×19 k-mesh, 3 steps): 16 to 66 min each on 16 vCPUs, summing to 2.8 h.", "Together these used 46 vCPU-hours."]}}